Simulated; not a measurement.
{"formula": "LaZnAsO", "space_group": "P4/nmm", "property": "surface energy and band edges", "of": {"face": "(1 0 1)", "termination": "La, with ZnO at 0.50 Å beneath it as cut"}, "method": {"name": "r²SCAN on a slab, with HSE06 for the band edges that are marked so", "program": "dft", "known_error": "In our tests on ten faces, ionisation energies were on average 0.4 eV off in HSE06 and 0.8 in r²SCAN, and up to 1.1 and 1.7 too low (MgO), and seven faces' affinities 0.3 and 0.4 eV off on average, and up to 0.9 and 1.2; the surface energy is untested."}, "notes": ["The cut breaks 9.8 La–As (3.41 Å), 4.9 La–O (2.38 Å), 4.9 Zn–As (2.56 Å) and 4.9 Zn–Zn (2.89 Å) bonds per nm², for the two new faces together.", "The Zn–Zn pairs were taken for bonds by their distances alone. Here those atoms are at most weakly bonded to each other, so those pairs are better read as contacts.", "The slab is bare and stoichiometric. A learned potential (PET-OMat) chose its cut and starting positions, from which r²SCAN relaxed it, with its middle held. A reconstruction may have been missed."], "structure": {"origin_choice": 2, "cell": {"a": 4.09, "c": 9.109}, "sites": [["La", "2c", 0.25, 0.25, 0.3662], ["Zn", "2a", 0.75, 0.25, 0], ["As", "2c", 0.25, 0.25, 0.8314], ["O", "2b", 0.75, 0.25, 0.5]], "relaxed_in": "r²SCAN", "starting_structure": "a calculated one from the Materials Project", "slab": {"atoms": 40, "thickness_A": 18.7, "surface_cell": {"a": 4.09, "b": 9.98, "gamma": 90.0}}}, "values": {"surface_energy_J_per_m2": 0.85, "ionisation_energy_eV": 2.84, "electron_affinity_eV": 1.96, "ionisation_energy_hse06_eV": 2.99, "electron_affinity_hse06_eV": 1.68, "gap_at_face_eV": 0.88, "tensile_surface_stress_averaged_over_directions_N_per_m": 0.5, "outer_atoms_move_out_from_slab_middle_A": {"La": -0.18}}, "ground_state": {"method": "r²SCAN", "program": "dft", "energy_above_hull_meV_per_atom": 0, "magnetic_order": "none"}, "notes_on_the_results": {"notes": ["Another cut of this face gives 0.85 J/m².", "The remaining notes are on the crystal's structure and ground state.", "At its size, the gap in r²SCAN is typically 20 to 40% too narrow, by our tests, and can be under half the real one."]}, "run_times": {"this_property": ["The learned potential PET-OMat, first guess at the structure, which DFT may not use (8 atoms): 14 s on 4 vCPUs (AMD EPYC).", "The learned potential PET-OMat, screening and relaxations of candidate slabs, 3 runs (at most 128 atoms): from 39 s (1 face) to 3.3 min (12 faces) on 16 vCPUs (AMD EPYC), summing to 4.7 min.", "r²SCAN relaxation in a fixed cell, 8 runs (cell with vacuum): from 21 s (24 atoms, 18 k-points, 6 steps) to 51 s (48 atoms, 12 k-points, 5 steps) on 16 vCPUs (AMD EPYC), summing to 4.3 min.", "r²SCAN single point, 8 runs (cell with vacuum): from 14 s (24 atoms, 21 k-points) to 86 s (40 atoms, 28 k-points) on 16 vCPUs, summing to 3.7 min.", "r²SCAN single point, 7 runs: from 8 s (8 atoms, 252 k-points) to 45 s (32 atoms, 8 k-points, cell with vacuum) on 4 vCPUs (AMD EPYC), summing to 2.8 min.", "r²SCAN single point with band energies, 4 runs (bands at 21 k-points, cell with vacuum): from 42 s (40 atoms, 28 k-points) to 57 s (40 atoms, 21 k-points) on 16 vCPUs (AMD EPYC), summing to 3.3 min.", "r²SCAN single point with band energies, 2 runs (8 atoms, bands at 1 k-point): 10 s (147 k-points) and 10 s (128 k-points) on 4 vCPUs (AMD EPYC).", "HSE06 single point with band energies (8 atoms, 147 k-points, bands at 3 k-points): 16 s on 16 vCPUs (AMD EPYC).", "HSE06 single point, 4 runs (8 k-points, cell with vacuum): from 8.5 min (24 atoms) to 60 min (32 atoms) on 16 vCPUs (AMD EPYC), summing to 2.0 h.", "Together these used 36 vCPU-hours.", "These runs were for 4 cuts of its faces together."]}}